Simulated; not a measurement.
{"molecule": "ZnHCl", "what": "The cross section and rate for the ionisation of chlorohydridozinc by electrons, with its polarisability, in the gas", "formula": "HClZn", "about": "Each species is calculated as one molecule in vacuum, in its lowest form found. Molecules are chosen to fill series, and some have never been made.", "series": ["The ions of MHCl, in the gas", "The ions of ZnClX, in the gas", "The ions of ZnHX, in the gas", "The ions of ZnH₂₋ₙClₙ, in the gas"], "method": {"structure": "The lowest form found of the neutral, a singlet, from starts that the learned potential OrbMol-v2 proposed. It was relaxed in ωB97X-D3(BJ), in PySCF.", "cross_section": "The binary-encounter-Bethe (BEB) model of Kim and Rudd (Phys. Rev. A 50, 3954), a formula with no fitted constant, on the binding and kinetic energies of Hartree–Fock orbitals from PySCF 2.15.1. Those are in def2-TZVP. The level with the largest share (95%) of the orbital that ωB97X-D3(BJ)'s ion lacks is moved to ωB97M-V's vertical ionisation energy, as is any that lies above that, and the others keep Hartree–Fock's energies, which are often too deep. The rates depend strongly on those levels, so they're rougher than the peak. It's the total over all the ions that a collision gives, but leaves out excitation followed by autoionisation. Orbitals of like energies are listed together. Atoms beyond Ne have that basis uncontracted, and SBKJC core potentials, after Huo and Kim (Chem. Phys. Lett. 319, 576). Ionisation from those cores is left out.", "on_G₀W₀'s_levels": "The same sum, on ωB97X-D3(BJ)'s orbitals in that basis, with their binding energies from PySCF's G₀W₀ (density-fitted, by analytic continuation), and with no level moved. Each estimates a band of the photoelectron spectrum, without spin–orbit coupling, though beyond about 20 eV a real band often breaks up into satellites. Levels that DFT puts deeper than 40 eV only keep DFT's energies, and are marked so. A level's make-up is Löwdin's, in the free atoms' orbitals.", "dipole_and_polarisability": "ωB97M-V without its VV10 term, in PySCF, with all electrons in x2c-TZVPPall and diffuse functions. The polarisability is the electronic part alone, from the dipole in small static fields."}, "checks_against_measurements": ["On 13 measured peak cross sections of main-group molecules (etchants, CO2 and halides of Si, Ga, Ge and Sn), BEB on Hartree–Fock's levels is off by a mean of 1.54 Å² (20.6%), and it misses the limits that were set beforehand (20% in values, 50% in their differences, and 85% of those with the right sign). Its mean signed error is -9.8%, and its largest is 3.71 Å². Its differences between related molecules are 38% off, and 10 of the 11 that are clearly not zero have the right sign. On those 13, BEB on G₀W₀'s levels is off by 22.7%, and misses the limits too. On 7 more (alcohols, oxides of nitrogen and C2H2), which are too few to judge, the two are off by 12.5% and 20.6%, or 16.1% and 19.5% with a rough value for SiMe4.", "The rates, and the cross sections away from the peak, aren't checked.", "On 240 measured photoelectron bands up to 20 eV, of 50 small closed-shell molecules with no metal (matched in order), G₀W₀ is off by a mean of 0.24 eV (1.6%) and at most 1.0 eV, which passes the limit of 3% that was set beforehand. On 58 measured first bands of closed shells, many with heavy atoms, G₀W₀ is off by a mean of 0.15 eV (1.3%) and at most 0.5 eV, which passes the limit of 3% that was set beforehand. Radicals' aren't checked.", "On 16 measured polarisabilities (of hydrides, halides, three metallocenes and OsO4), ωB97M-V is off by a mean of 0.31 Å³ (3.6%), which passes the limit of 6% that was set beforehand, as do its trends. It had no case like this one, so this counts as unchecked."], "vertical_ionisation_energy_eV": {"ωB97M-V": 11.55, "PBE0-D3(BJ)": 11.46, "r²SCAN-D4": 11.4, "B2GP-PLYP-D3(BJ)": 11.51, "CCSD(T)": 11.55}, "Hartree–Fock_orbitals_[binding_eV,kinetic_eV,electrons]": [[12.1, 25.4, 4, "moved to the ionisation energy"], [12.3, 19.3, 2], [13.8, 32.6, 2], [22.7, 296.4, 10], [28.8, 21.2, 2], [107.3, 151.2, 6], [159.6, 79.2, 2]], "BEB_cross_section_Å²": {"12 eV": 0.0924, "15 eV": 1.09, "20 eV": 2.69, "30 eV": 4.67, "50 eV": 6.24, "70 eV": 6.54, "100 eV": 6.35, "200 eV": 5.18, "500 eV": 3.25, "1000 eV": 2.07}, "its_peak": {"eV": 72, "Å²": 6.54}, "BEB_rate_coefficient_for_Maxwellian_electrons_m³_per_s": {"kT = 2 eV": {"value": 1.4e-16, "with_the_methods'_highest_and_lowest_ionisation_energies": [1.4e-16, 1.5e-16]}, "kT = 3 eV": {"value": 1.3e-15, "with_the_methods'_highest_and_lowest_ionisation_energies": [1.3e-15, 1.4e-15]}, "kT = 5 eV": {"value": 9.1e-15, "with_the_methods'_highest_and_lowest_ionisation_energies": [9.1e-15, 9.4e-15]}, "kT = 10 eV": {"value": 4.7e-14, "with_the_methods'_highest_and_lowest_ionisation_energies": [4.7e-14, 4.8e-14]}}, "on_G₀W₀'s_levels": {"G₀W₀_levels_[binding_eV,kinetic_eV,electrons,make-up]": [[11.6, 29.0, 4, "97% Cl 3p"], [12.0, 20.9, 2, "52% H 1s, 37% Cl 3p"], [13.4, 49.3, 2, "46% Cl 3p, 31% Zn 4s"], [18.3, 260.7, 2, "87% Zn 3d"], [18.3, 302.1, 8, "100% Zn 3d"], [24.4, 18.3, 2, "92% Cl 3s"], [91.5, 150.5, 6, "100% Zn 3p", "DFT's"], [138.8, 78.8, 2, "99% Zn 3s", "DFT's"]], "BEB_cross_section_Å²": {"12 eV": 0.0674, "15 eV": 1.05, "20 eV": 2.6, "30 eV": 4.74, "50 eV": 6.44, "70 eV": 6.82, "100 eV": 6.7, "200 eV": 5.59, "500 eV": 3.59, "1000 eV": 2.3}, "its_peak": {"eV": 76, "Å²": 6.83}, "BEB_rate_coefficient_for_Maxwellian_electrons_m³_per_s": {"kT = 2 eV": 1.3e-16, "kT = 3 eV": 1.3e-15, "kT = 5 eV": 8.9e-15, "kT = 10 eV": 4.8e-14}, "agreement": "Its first level, at 11.64 eV, is within 1% of ωB97M-V's vertical ionisation energy without its spin–orbit shift. Its peak is 4% above that on Hartree–Fock's levels, and its rate at kT = 3 eV is 4% below theirs."}, "in_ωB97M-V": {"dipole_moment_D": 1.82, "mean_polarisability_Å³": 5.9}, "atoms_in_ωB97X-D3(BJ)_Å": "Zn 0.000 0.000 0.000; H 1.423 -0.118 0.516; Cl -1.971 0.166 -0.710", "run_times": ["ωB97X-D3(BJ) relaxations of a neutral species, with its vibrations, and its single points in four functionals and with spin–orbit coupling, and its ions at that structure, its Hartree–Fock orbitals and its dipole in small fields, in PySCF (3 atoms): 87 s on 4 vCPUs (AMD EPYC).", "ωB97X-D3(BJ) single points of a neutral and its cation, with the neutral's Hartree–Fock orbitals and G0W0 levels, in PySCF (3 atoms): 15 s on 4 vCPUs (AMD EPYC)."]}